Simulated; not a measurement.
{"title": "Selective deposition: binding and first reactions of Ru(dmbd)(CO)₃ [tricarbonyl(2,3-dimethylbutadiene)ruthenium] on hydroxylated monoclinic ZrO₂(-111), with 4.5 bridging OH per nm²", "notation": "A star marks what is bound to the surface. ·H marks a molecule or ligand that has taken up a hydrogen. dmbd is 2,3-dimethylbutadiene and CO is carbonyl.", "series": [{"series": "Selective deposition: Ru(dmbd)(CO)₃ [tricarbonyl(2,3-dimethylbutadiene)ruthenium] on each surface", "what_changes": "the surface"}, {"series": "Selective deposition: each precursor on hydroxylated monoclinic ZrO₂(-111), with 4.5 bridging OH per nm²", "what_changes": "the precursor"}], "method": {"slab": "The slab was cut from the bulk crystal, with 3 trilayers, of which the lowest is held. Water was split on it, at places that were sought with the learned potential PET-MAD and ranked in r²SCAN+rVV10. Its back has the same ending, which is held too. For this record DFT relaxed all but the 45 held atoms of the slab's 126 (Zr₃₆H₁₂O₇₈), in a periodic cell of 11.97 by 12.18 Å at 114° (1.33 nm²) that is 32.5 Å high.", "dft": "Plane-wave PAW DFT, with a cutoff of 540 eV (around which the plane waves fade out), the Γ point alone, Gaussian smearing of 0.01 eV and a dipole correction. Each gas is one molecule in a box, at the same cutoff. Structures were converged on r²SCAN+rVV10's own forces, to 0.03 eV/Å unless a doubt says otherwise, by our optimiser, in which a learned potential only chooses the next point. Each energy is then a single point with a search for lower electronic states, magnetic ones included. The values in HSE06-D3(BJ), optB88-vdW, rev-vdW-DF2 and ωB97M-V are such single points on r²SCAN+rVV10's structures, and not those methods' own minima or saddles.", "search_for_poses": "Poses of the whole molecule were proposed by the learned potential PET-MAD-S 1.6.0 and another learned potential, from 240 starts and by brief heating. DFT relaxed 7 of the lowest. The bound state is the lowest that stayed whole, of those and of the reactions' own starts, and a lower one may exist.", "search_for_reactions": "The sorts of reaction were chosen by rule, from the molecule's groups and the face's sites. Each was searched with the potential PET-MAD (PET-MAD-S 1.6, learned from r²SCAN without spin), with D3(BJ) added, from many docked starts at a few sites of each kind and from the lowest poses, by climbing from half-made bonds and by driving them. A second search with a learned potential proposed further paths. DFT followed the likeliest paths of the likeliest sorts, going by their tops and by how firmly their products are held. A product is its own path's, and a lower one may lie at another site. A saddle has a negative curvature in DFT, and was followed down on both sides. No barrier was searched for between the gas, the bound state and a path's own start. A lower path, or another reaction altogether, may exist.", "warnings": "The optimiser's points go through the program's interface for dynamics, which can warn of a trajectory's energy whenever the search jumps to an unrelated structure. A real change of electronic state at a given structure shows against its single point, and is then listed as a doubt.", "states": "All of these are r²SCAN+rVV10's, unless a key names another method. An atom's number is its place in the cell, and a bonded neighbour is any atom within about 1.3 times the sum of the covalent radii, which at a saddle can be a mere contact. Energies count from the surface before the step, with any arriving gas far away. An imaginary wavenumber is from DFT's curvature along a direction that the optimiser's model gave, so its size is a lower limit. A slab's gap and edges are those of the whole thin slab at its k-points, surface states and underside included, so they aren't the material's own. Where a molecule has no bound empty level, its LUMO is a state of its box. The dipole is the whole cell's, and is positive where its positive end is on top. Lists of vibrations hold the other atoms still, and so can give a smaller imaginary one. Positions are those of the molecule and the atoms that hold it, with the vacuum along +z."}, "known_errors": ["This method's transition states missed our check against measurements: r²SCAN+rVV10 put 18 of 19, mostly of small molecules on silicon and metals, lower against the gas than experiments do, and was off by 0.38 eV on average (76% of their mean size, or 3.7 decades in a rate at 250 °C), and rev-vdW-DF2 by 0.30 eV (59%). A second check judged r²SCAN+rVV10's mean errors by pass marks that we fixed beforehand. Its measurements are mostly of small molecules, and its desorptions mostly of weakly bound ones, near 200 K. The 55 free-energy barriers to desorption from metals were 22% off, mostly too high, which passes, but is no better than guessing one value for all (rev-vdW-DF2 was 30% off, mostly too low, and misses). Without Au and Ag r²SCAN+rVV10's error is 32%, which would miss. The 31 on bare oxides and graphite were 18% off, which passes (rev-vdW-DF2 was 29% off, and misses). The 20 prefactors of desorption were 1.5 decades off, mostly too high, which only just passes, but is no better than guessing one value for all. The 16 free-energy barriers to a first reaction on metals were 26% off, mostly too low, which misses (rev-vdW-DF2 was 26% off, mostly too low, and misses). The 14 free-energy barriers to a layer's decomposition on metals were 51% off, mostly too high, which misses, and is no better than guessing one value for all (rev-vdW-DF2 was 50% off, and misses). The worst was four times too high, in a perfect layer that left its fragments no free site, and 3 more layers gave no value. The 10 chances that a precursor reacts at a collision were 4.2 decades off, too high in 8, which misses, and is no better than guessing one value for all (rev-vdW-DF2 was 4.0 decades off, too high in 8, and misses). About half of those references are our estimates from the dose that saturates a face, whereas the calculation is for its best site. The 12 chances that H₂ or CH₄ reacts at a collision with a metal were 1.6 decades off, too high in 12, which passes (rev-vdW-DF2 was 1.0 decades off, too high in 10, and passes). The 43 full layers' densities were 27% off, which misses. On metals the outcome was right for 42 of 43 molecules that react on heating, and 18 of 27 that leave whole, which misses. Another 5 of its slowest cases hadn't ended. No rate was checked for a precursor of Mo, Ru or Hf, on a native oxide, or for any precursor on a layer.", "In r²SCAN+rVV10, 39 bound states moved by 0.02 eV on average (1% of the binding), and by 0.2 eV at most. The tops of 34 fastest reactions moved by 0.11 eV (11% of the barrier): four were lower by 0.1 to 0.5 eV, and three were higher, the worst by 0.8 and 1.2 eV. Once a slower reaction's top fell by 0.5 eV, which made it the fastest. Both searches share their potentials and their rules for sites, so they can miss the same path.", "Outside the rates, energies are electronic ones, extrapolated to no smearing, with no zero-point, thermal or entropy terms and no spin–orbit coupling. They hold for this slab and coverage, and the slab's size wasn't varied for this case.", "The face is one ideal slab, without steps, defects or impurities other than any that its description names, and it carries one such molecule in each cell.", "These are calculated steps on ideal slabs, and no forecast of whether or where a film grows, even where the methods agree. A rule that we built on such steps called 22 of 50 published cases of selective deposition rightly (44%), where always saying “no selectivity” gets 25."], "binding": {"value": {"quantity": "adsorption energy, which is negative where it binds. With its sign turned it's the barrier to desorption, if none lies in the way of adsorption", "eV": {"r²SCAN+rVV10": -0.94, "HSE06-D3(BJ)": -1.12, "optB88-vdW": -1.0, "rev-vdW-DF2": -0.74, "ωB97M-V": -1.02}, "agreement": "The slab's 5 methods with dispersion agree on the sign, and span 0.38 eV, or 40% of r²SCAN+rVV10's value."}, "relaxed_poses_above_the_lowest_in_r²SCAN+rVV10_eV": "0.00, 0.00, 0.04, 0.06, 0.07, 0.26 (it reacted), 0.35. These are the relaxations' own energies, before any search for a lower magnetic state.", "held_by": "no bond or hydrogen bond, going by distances", "shortest_distances_Å": {"its H to the face's Zr": 2.51}, "states": {"the surface alone": {"bonded_neighbours_Å": {"Zr102": "O81 1.98, O108 2.05, O96 2.09, O114 2.10, O111 2.22, O88 2.32"}, "bader_charges_e": {"Zr102": 2.64}, "gap_eV": {"r²SCAN+rVV10": 4.43, "HSE06-D3(BJ)": 5.56}, "band_edges_from_the_vacuum_eV": {"r²SCAN+rVV10": {"highest_filled": -6.52, "lowest_empty": -2.09}, "HSE06-D3(BJ)": {"highest_filled": -7.22, "lowest_empty": -1.67}}, "dipole_e_Å": 0.0}, "the free molecule": {"bonded_neighbours_Å": {"Ru127": "C146 1.91, C144 1.91, C148 1.91, C133 2.20, C128 2.20, C131 2.21, C129 2.21", "C128": "H135 1.08, H134 1.08, C129 1.44, Ru127 2.20", "H135": "C128 1.08"}, "bader_charges_e": {"Ru127": 0.87, "C128": -0.16, "H135": 0.02}, "homo_lumo_gap_eV": {"r²SCAN+rVV10": 4.22, "HSE06-D3(BJ)": 5.02}}, "the bound molecule": {"bonded_neighbours_Å": {"Zr102": "O81 1.99, O108 2.06, O96 2.09, O114 2.10, O111 2.22, O88 2.32", "Ru127": "C146 1.91, C144 1.91, C148 1.92, C128 2.21, C133 2.21, C129 2.22, C131 2.22", "C128": "H134 1.08, H135 1.09, C129 1.44, Ru127 2.21", "H135": "C128 1.09"}, "bader_charges_e": {"Zr102": 2.64, "Ru127": 0.87, "C128": -0.23, "H135": 0.04, "sum over the atoms from the gas": 0.0}, "gap_eV": {"r²SCAN+rVV10": 3.7, "HSE06-D3(BJ)": 4.51}, "dipole_e_Å": -0.14}}, "vibrations": {"method": "r²SCAN+rVV10, harmonic, with imaginary wavenumbers written as negative", "moving_atoms": "C9H10O3Ru", "zero_point_energy_less_the_reactants_eV": 0.01, "wavenumbers_per_cm": [3190, 3186, 3128, 3119, 3103, 3083, 3081, 3077, 3011, 2996, 2100, 2031, 2029, 1508, 1502, 1494, 1482, 1468, 1461, 1439, 1402, 1391, 1346, 1276, 1201, 1042, 1030, 1014, 1004, 993, 975, 920, 900, 877, 840, 731, 626, 595, 567, 530, 510, 503, 488, 470, 461, 457, 453, 446, 430, 402, 384, 358, 318, 228, 204, 181, 160, 101, 100, 82, 81, 76, 68, 58, 45, 38, 32, 21, 17]}, "positions_Å": "O81 -1.11 6.58 12.45; O88 -3.21 7.46 13.70; O96 0.94 7.59 14.25; Zr102 -1.05 6.96 14.40; O108 -1.47 8.94 14.75; O111 0.20 5.18 14.85; O114 -2.33 5.45 15.10; Ru127 -1.32 8.02 19.30; C128 -0.56 7.24 17.38; C129 -1.41 6.25 17.97; C130 -0.90 4.87 18.28; C131 -2.74 6.64 18.29; C132 -3.73 5.72 18.94; C133 -3.09 8.00 17.97; H134 0.49 6.98 17.28; H135 -0.91 7.99 16.69; H136 0.18 4.82 18.14; H137 -1.13 4.55 19.29; H138 -1.37 4.14 17.61; H139 -3.26 4.95 19.55; H140 -4.33 5.23 18.17; H141 -4.42 6.29 19.57; H142 -4.05 8.36 18.35; H143 -2.77 8.47 17.06; C144 0.21 7.46 20.29; O145 1.14 7.10 20.85; C146 -2.36 8.29 20.88; O147 -3.02 8.45 21.80; C148 -0.81 9.83 18.91; O149 -0.50 10.88 18.59"}, "reactions": [{"sort": "loss of its CO to the gas", "equation": "Ru(dmbd)(CO)₃ → Ru(dmbd)(CO)₂* + CO", "reacting_bonds": {"where_the_path's_search_began": "at an OH bonded to two Zr", "bonds_to_form": ["Ru127–O115"], "bonds_to_break": ["Ru127–C144"]}, "outcome": "One saddle was found on the path. DFT relaxed another start at this site to a minimum with the by-product still adsorbed, and that gives the products on the surface. No way to it was joined.", "values": [{"quantity": "barrier, from the bound molecule to the highest saddle", "eV": {"r²SCAN+rVV10": 1.39, "HSE06-D3(BJ)": 1.57, "optB88-vdW": 1.37, "rev-vdW-DF2": 1.44, "ωB97M-V": 1.47}, "agreement": "The slab's 5 methods with dispersion span 0.20 eV, or 14% of r²SCAN+rVV10's value."}, {"quantity": "energy of the highest saddle, from the reactants apart", "eV": {"r²SCAN+rVV10": 0.45, "HSE06-D3(BJ)": 0.45, "optB88-vdW": 0.38, "rev-vdW-DF2": 0.71, "ωB97M-V": 0.45}, "agreement": "The slab's 5 methods with dispersion agree on the sign, and span 0.33 eV, or 73% of r²SCAN+rVV10's value."}, {"quantity": "reaction energy with all the products on the surface, from the reactants apart", "eV": {"r²SCAN+rVV10": -0.17, "HSE06-D3(BJ)": -0.32, "optB88-vdW": -0.21, "rev-vdW-DF2": 0.14, "ωB97M-V": -0.38}, "agreement": "The slab's 5 methods with dispersion disagree on the sign, and span 0.52 eV, or 306% of r²SCAN+rVV10's value."}, {"quantity": "reaction energy with the by-product in the gas, from the reactants apart", "eV": {"r²SCAN+rVV10": 0.39, "HSE06-D3(BJ)": 0.23, "optB88-vdW": 0.36, "rev-vdW-DF2": 0.63, "ωB97M-V": 0.15}, "agreement": "The slab's 5 methods with dispersion agree on the sign, and span 0.48 eV, or 123% of r²SCAN+rVV10's value."}, {"quantity": "desorption energy of the by-product, which includes the surface's relaxation afterwards, with no barrier searched for", "eV": {"r²SCAN+rVV10": 0.56, "HSE06-D3(BJ)": 0.54, "optB88-vdW": 0.57, "rev-vdW-DF2": 0.49, "ωB97M-V": 0.53}, "agreement": "The slab's 5 methods with dispersion agree on the sign, and span 0.08 eV, or 14% of r²SCAN+rVV10's value."}], "states": [{"state": "the path's start", "is": "a minimum", "energy_eV": -0.76, "lengths_Å": {"Ru127–O115": 3.78, "Ru127–C144": 1.91}, "bonded_neighbours_Å": {"O115": "H121 0.96, Zr92 2.21, Zr105 2.23", "Ru127": "C148 1.90, C144 1.91, C146 1.91, C133 2.21, C128 2.21, C131 2.22, C129 2.22", "C144": "O145 1.15, Ru127 1.91"}, "bader_charges_e": {"O115": -1.27, "Ru127": 0.88, "C144": 1.0, "sum over the atoms from the gas": -0.01}, "gap_eV": {"r²SCAN+rVV10": 4.0, "HSE06-D3(BJ)": 4.81}, "dipole_e_Å": 0.52, "other_bonds_since_the_reactants": "Zr102–O149 formed"}, {"state": "the saddle", "is": "a saddle", "energy_eV": 0.45, "lengths_Å": {"Ru127–O115": 2.66, "Ru127–C144": 2.54}, "angles_deg": {"C144–Ru127–O115": 66}, "imaginary_wavenumber_per_cm": 115, "bonded_neighbours_Å": {"O115": "H121 0.97, Zr92 2.22, Zr105 2.26", "Ru127": "C148 1.87, C146 1.88, C133 2.10, C131 2.21, C128 2.26, C129 2.26, C144 2.54", "C144": "O145 1.14, Ru127 2.54, Zr105 2.68"}, "bader_charges_e": {"O115": -1.26, "Ru127": 0.85, "C144": 1.02}, "gap_eV": {"r²SCAN+rVV10": 2.32, "HSE06-D3(BJ)": 3.11}, "dipole_e_Å": 0.27, "other_bonds_since_the_reactants": "Zr102–O149 and Zr105–C144 formed"}, {"state": "the path's end", "is": "a minimum", "energy_eV": 0.23, "lengths_Å": {"Ru127–O115": 2.32, "Ru127–C144": 3.25}, "bonded_neighbours_Å": {"O115": "H121 0.97, Zr92 2.30, Zr105 2.30, Ru127 2.32", "Ru127": "C148 1.85, C146 1.88, C133 2.11, C131 2.22, C128 2.23, C129 2.25, O115 2.32", "C144": "O145 1.13, Zr105 2.58"}, "bader_charges_e": {"O115": -1.26, "Ru127": 0.89, "C144": 1.14}, "gap_eV": {"r²SCAN+rVV10": 2.92, "HSE06-D3(BJ)": 3.73}, "dipole_e_Å": 0.07, "other_bonds_since_the_reactants": "Zr102–O149 and Zr105–C144 formed"}, {"state": "the surface after the step", "is": "a minimum", "lengths_Å": {"Ru127–O115": 2.22}, "bonded_neighbours_Å": {"O115": "H121 0.98, Ru127 2.22, Zr92 2.26, Zr105 2.29", "Ru127": "C148 1.85, C146 1.89, C133 2.13, C128 2.21, C131 2.23, C129 2.23, O115 2.22"}, "bader_charges_e": {"O115": -1.28, "Ru127": 0.89}, "gap_eV": {"r²SCAN+rVV10": 3.34, "HSE06-D3(BJ)": 4.16}, "band_edges_from_the_vacuum_eV": {"r²SCAN+rVV10": {"highest_filled": -5.5, "lowest_empty": -2.16}, "HSE06-D3(BJ)": {"highest_filled": -5.94, "lowest_empty": -1.78}}, "dipole_e_Å": 0.01, "other_bonds_since_the_reactants": "Zr102–O149 formed"}, {"state": "the leaving gas", "is": "a molecule of CO", "bonded_neighbours_Å": {"C144": "O145 1.13"}, "bader_charges_e": {"C144": 1.21}, "homo_lumo_gap_eV": {"r²SCAN+rVV10": 7.82, "HSE06-D3(BJ)": 9.19}}, {"state": "the products together on the surface", "bonded_neighbours_Å": {"O115": "H121 0.98, Ru127 2.21, Zr92 2.25, Zr105 2.29", "Ru127": "C148 1.86, C146 1.89, C133 2.13, C128 2.20, C131 2.23, C129 2.23, O115 2.21", "C144": "O145 1.12, Zr101 2.60"}, "bader_charges_e": {"O115": -1.28, "Ru127": 0.9, "C144": 1.18}, "gap_eV": {"r²SCAN+rVV10": 2.97, "HSE06-D3(BJ)": 3.9}, "dipole_e_Å": 0.07}], "vibrations_at_its_top": {"method": "r²SCAN+rVV10, harmonic, with imaginary wavenumbers written as negative", "moving_atoms": "C9H11O4Ru", "zero_point_energy_less_the_reactants_eV": -0.01, "wavenumbers_per_cm": [3755, 3196, 3159, 3129, 3115, 3107, 3083, 3080, 3074, 3018, 3012, 2055, 2014, 1937, 1517, 1506, 1498, 1481, 1472, 1468, 1440, 1405, 1388, 1350, 1276, 1206, 1051, 1038, 1029, 1014, 1001, 994, 927, 907, 850, 832, 780, 731, 624, 594, 570, 566, 541, 519, 512, 485, 473, 454, 450, 430, 411, 383, 371, 356, 326, 313, 267, 249, 199, 196, 179, 173, 143, 135, 120, 116, 109, 101, 78, 68, 58, 41, 39, 32, -122]}, "positions_Å": {"the saddle": "Zr92 2.20 9.18 14.00; Zr102 -1.05 6.96 14.43; Zr105 -0.70 10.95 14.82; O115 1.13 10.02 15.76; H121 1.62 10.80 16.04; Ru127 0.32 9.57 18.25; C128 2.54 9.20 18.37; C129 2.27 10.50 18.90; C130 2.91 11.70 18.27; C131 1.30 10.61 19.93; C132 0.94 11.89 20.61; C133 0.68 9.35 20.31; H134 3.17 9.17 17.49; H135 2.62 8.34 19.03; H136 3.33 11.46 17.29; H137 2.23 12.55 18.16; H138 3.75 12.04 18.89; H139 1.10 12.77 19.98; H140 1.54 12.02 21.51; H141 -0.11 11.89 20.91; H142 -0.16 9.42 20.99; H143 1.30 8.48 20.50; C144 -0.39 11.83 17.34; O145 -0.57 12.74 18.00; C146 -1.47 9.88 18.72; O147 -2.52 10.00 19.17; C148 -0.17 7.93 17.47; O149 -0.54 6.94 17.00", "the surface after the step": "Zr92 2.21 9.18 14.00; Zr102 -1.05 6.97 14.45; Zr105 -0.74 10.93 14.80; O115 1.19 10.17 15.75; H121 1.52 11.09 15.75; Ru127 0.61 9.75 17.85; C128 2.66 9.08 18.30; C129 2.57 10.48 18.64; C130 3.43 11.48 17.93; C131 1.55 10.85 19.54; C132 1.30 12.25 19.99; C133 0.70 9.75 19.98; H134 3.36 8.87 17.49; H135 2.64 8.33 19.08; H136 3.73 11.07 16.96; H137 2.95 12.44 17.76; H138 4.35 11.66 18.49; H139 1.59 13.00 19.25; H140 1.88 12.45 20.90; H141 0.25 12.40 20.24; H142 -0.18 10.03 20.55; H143 1.17 8.84 20.34; C146 -0.92 10.84 18.08; O147 -1.76 11.50 18.51; C148 -0.23 8.18 17.34; O149 -0.77 7.20 16.99"}}, {"sort": "a reaction in which its C bonds to the face's O", "equation": "Ru(dmbd)(CO)₃ → RuC₉H₁₀O₃*, with new covalent bonds", "reacting_bonds": {"where_the_path's_search_began": "as in a pose that reacted while it was relaxed", "bonds_to_form": ["C146–O107"], "pairs_that_the_search_drew_together": ["O147–Zr97", "O149–Zr104"]}, "outcome": "One saddle was found on the path. The product has a lower form, which a learned potential found and DFT relaxed, and the way to it wasn't calculated. The reaction energy is that form's.", "values": [{"quantity": "barrier, from the bound molecule to the highest saddle", "eV": {"r²SCAN+rVV10": 0.86, "HSE06-D3(BJ)": 1.07, "optB88-vdW": 0.97, "rev-vdW-DF2": 0.95, "ωB97M-V": 1.1}, "agreement": "The slab's 5 methods with dispersion span 0.24 eV, or 28% of r²SCAN+rVV10's value."}, {"quantity": "energy of the highest saddle, from the reactants apart", "eV": {"r²SCAN+rVV10": -0.08, "HSE06-D3(BJ)": -0.04, "optB88-vdW": -0.03, "rev-vdW-DF2": 0.22, "ωB97M-V": 0.08}, "agreement": "The slab's 5 methods with dispersion disagree on the sign, and span 0.30 eV, about a value near zero."}, {"quantity": "reaction energy with all the products on the surface, from the reactants apart", "eV": {"r²SCAN+rVV10": -0.84, "HSE06-D3(BJ)": -1.08, "optB88-vdW": -0.61, "rev-vdW-DF2": -0.44, "ωB97M-V": -0.72}, "agreement": "The slab's 5 methods with dispersion agree on the sign, and span 0.64 eV, or 76% of r²SCAN+rVV10's value."}], "notes": ["Where two minima follow each other on the path, the saddle between them wasn't located. They can differ in conformation or in bonding."], "states": [{"state": "the saddle", "is": "a saddle", "energy_eV": -0.08, "lengths_Å": {"C146–O107": 1.91, "O147–Zr97": 2.36, "O149–Zr104": 2.87}, "imaginary_wavenumber_per_cm": 270, "bonded_neighbours_Å": {"Zr97": "8 O at 2.07 to 2.36", "Zr104": "O83 2.09, O106 2.16, O87 2.16, O113 2.17, O116 2.23, O109 2.28, O120 2.37", "O107": "Zr100 2.11, Zr103 2.32, Zr97 2.33", "C146": "O147 1.20, Ru127 1.98", "O147": "C146 1.20, Zr97 2.36", "O149": "C148 1.16"}, "bader_charges_e": {"Zr97": 2.69, "Zr104": 2.71, "O107": -1.18, "C146": 0.96, "O147": -1.29, "O149": -1.24, "sum over the atoms from the gas": -0.24}, "gap_eV": {"r²SCAN+rVV10": 3.49, "HSE06-D3(BJ)": 4.29}, "dipole_e_Å": 0.34}, {"state": "the settled product", "bonded_neighbours_Å": {"Zr97": "O110 2.02, O95 2.09, O89 2.12, O86 2.15, O77 2.19, O147 2.21, O107 2.44, C146 2.79", "Zr104": "8 O at 2.11 to 2.72", "O107": "C146 1.37, Zr100 2.24, Zr97 2.44, Zr103 2.52", "C146": "O147 1.27, O107 1.37, Ru127 2.06, Zr97 2.79, Zr100 2.86", "O147": "C146 1.27, Zr97 2.21", "O149": "C148 1.16, Zr104 2.72"}, "bader_charges_e": {"Zr97": 2.67, "Zr104": 2.72, "O107": -1.3, "C146": 1.17, "O147": -1.28, "O149": -1.25}, "gap_eV": {"r²SCAN+rVV10": 3.17, "HSE06-D3(BJ)": 3.95}, "dipole_e_Å": -0.02}]}, {"sort": "addition of the face's O–H to its dmbd ligand and its Ru", "equation": "O–H* + Ru(dmbd)(CO)₃ → O–Ru(CO)₃(dmbd·H)*", "outcome": "Another proposed top converged to a saddle, which wasn't followed down, and is given as an approximate top. In it the H goes to a C that has slipped off the metal. Any doubts or notes on a saddle or a path are the first search's. The product has a lower form, which a learned potential found and DFT relaxed, and the way to it wasn't calculated. The reaction energy is that form's.", "doubts": ["Some of these results are doubtful; see the notes after them."], "values": [{"quantity": "barrier, from the bound molecule to the approximate top", "eV": {"r²SCAN+rVV10": 1.12, "HSE06-D3(BJ)": 1.37, "optB88-vdW": 1.13, "rev-vdW-DF2": 1.16, "ωB97M-V": 1.6}, "agreement": "The slab's 5 methods with dispersion span 0.48 eV, or 43% of r²SCAN+rVV10's value."}, {"quantity": "energy of the approximate top, from the reactants apart", "eV": {"r²SCAN+rVV10": 0.17, "HSE06-D3(BJ)": 0.25, "optB88-vdW": 0.14, "rev-vdW-DF2": 0.42, "ωB97M-V": 0.58}, "agreement": "The slab's 5 methods with dispersion agree on the sign, and span 0.44 eV, or 259% of r²SCAN+rVV10's value."}, {"quantity": "reaction energy with all the products on the surface, from the reactants apart", "eV": {"r²SCAN+rVV10": -0.5, "HSE06-D3(BJ)": -0.49, "optB88-vdW": -0.6, "rev-vdW-DF2": -0.26, "ωB97M-V": -0.36}, "agreement": "The slab's 5 methods with dispersion agree on the sign, and span 0.34 eV, or 68% of r²SCAN+rVV10's value."}], "states": [{"state": "the approximate top", "lengths_Å": {"H124–C133": 1.32, "Ru127–O120": 2.08, "O120–H124": 1.29, "Ru127–C133": 3.26}, "bonded_neighbours_Å": {"O120": "Zr99 2.05, Ru127 2.08", "H124": "C133 1.32", "Ru127": "C144 1.87, C148 1.90, C146 1.94, C128 2.20, C129 2.27, O120 2.08", "C133": "H143 1.09, H142 1.09, H124 1.32, C131 1.44"}, "bader_charges_e": {"O120": -1.17, "H124": 0.38, "Ru127": 1.0, "C133": -0.2}, "gap_eV": {"r²SCAN+rVV10": 3.05, "HSE06-D3(BJ)": 3.85}, "dipole_e_Å": 0.37}, {"state": "the settled product", "bonded_neighbours_Å": {"O120": "Zr99 1.95, Ru127 2.06", "H124": "C133 1.09", "Ru127": "C144 1.88, C146 1.90, C148 1.92, C128 2.26, C129 2.29, C131 2.34, O120 2.06", "C133": "H124 1.09, H142 1.09, H143 1.10, C131 1.51"}, "bader_charges_e": {"O120": -1.18, "H124": 0.01, "Ru127": 1.1, "C133": 0.02}, "gap_eV": {"r²SCAN+rVV10": 3.21, "HSE06-D3(BJ)": 4.29}, "dipole_e_Å": 0.55}], "notes_on_the_results": {"doubts": ["Its saddle is DFT's version of a proposed path's top, and wasn't joined to the reactants and the product, so a higher one may lie on the way."]}}], "rates": {"about": "Rates are by transition-state theory, from each named method's energies on r²SCAN+rVV10's structures, with a value for each temperature. The spread is the range of the methods' logarithms. rev-vdW-DF2 and optB88-vdW are close kin, so their agreement shows little. Gases are ideal, with their translation, rigid rotation, symmetry number and spin. Calculated vibrations are r²SCAN+rVV10's harmonic ones, of the whole molecule and of the surface's light atoms that it engages. A small imaginary one counts as real, and any under 50 cm⁻¹ is raised to that. Estimated vibrations come from a rule of ours, which turns a gas's rigid motions into soft vibrations and is fitted to calculated ones, so their prefactors are only typical ones. On 919 calculated states, most of them outside that fit, it misses the free energy's thermal part by 12% on average (about 13-fold in a rate at 280 °C), and by far more with bulky ligands, so it's shifted to match a like calculated state where there is one. Every site is taken to cover 0.2 nm², to match the calculated one, to ignore its neighbours and to trap each molecule that strikes it while it's empty. Desorption follows from that by detailed balance. “At once” marks a constant over kT/h, about 10¹³ s⁻¹, where this theory fails and no spread is given. A reaction's rate is how fast an unreacted site is converted for good, if that were its only reaction. A product can fall back until its by-product leaves, or until a further step uses it up, which is assumed to take a second. Only the time that a site spends unreacted is counted, so a rate can exceed that step's. The rate includes the wait for a molecule, so it can't exceed the collisions, and methods that all reach that limit may still differ on the barrier. Tunnelling, other conformers and a weakly bound molecule's free gliding are left out, so the spread isn't the whole error. These are single steps on an ideal face, and not rates of growth.", "celsius": [150, 250, 350, 450], "gas_pressure_Pa": 10, "log10_collisions_with_a_site_per_second": [4.2, 4.1, 4.1, 4.1], "the_whole_molecule": {"vibrations": "calculated", "entropy_of_adsorption_J_per_mol_K_at_250_C_and_1_bar": -192, "desorption": {"log10_prefactor_per_second_at_250_C": 18.0, "arrhenius_activation_energy_eV_at_250_C": {"r²SCAN+rVV10": 0.84, "rev-vdW-DF2": 0.63, "optB88-vdW": 0.89, "HSE06-D3(BJ)": 1.01, "ωB97M-V": 0.92}, "log10_rate_constant_per_second": {"r²SCAN+rVV10": [8.0, 9.9, 11.2, 12.1], "rev-vdW-DF2": [10.4, 11.9, 12.9, "at once"], "optB88-vdW": [7.4, 9.4, 10.8, 11.7], "HSE06-D3(BJ)": [5.9, 8.2, 9.8, 10.9], "ωB97M-V": [7.0, 9.2, 10.6, 11.5], "spread": [4.5, 3.7, 3.1, null]}}, "log10_share_of_sites_taken_if_it_did_not_react": {"r²SCAN+rVV10": [-3.8, -5.8, -7.1, -8.0], "rev-vdW-DF2": [-6.3, -7.8, -8.8, -9.5], "optB88-vdW": [-3.2, -5.3, -6.7, -7.6], "HSE06-D3(BJ)": [-1.7, -4.1, -5.7, -6.8], "ωB97M-V": [-2.8, -5.0, -6.4, -7.5], "spread": [4.6, 3.7, 3.1, 2.7]}}, "reactions": [{"equation": "Ru(dmbd)(CO)₃ → Ru(dmbd)(CO)₂* + CO", "vibrations": "calculated", "over_its_transition_state_from_the_bound_molecule": {"log10_prefactor_per_second_at_250_C": 12.0, "arrhenius_activation_energy_eV_at_250_C": {"r²SCAN+rVV10": 1.38, "rev-vdW-DF2": 1.43, "optB88-vdW": 1.36, "HSE06-D3(BJ)": 1.56, "ωB97M-V": 1.46}, "log10_rate_constant_per_second": {"r²SCAN+rVV10": [-4.4, -1.3, 0.9, 2.4], "rev-vdW-DF2": [-5.0, -1.8, 0.4, 2.0], "optB88-vdW": [-4.2, -1.1, 1.0, 2.5], "HSE06-D3(BJ)": [-6.5, -3.0, -0.6, 1.2], "ωB97M-V": [-5.4, -2.1, 0.2, 1.8], "spread": [2.3, 1.9, 1.6, 1.3]}}, "log10_reverse_rate_constant_per_second": {"r²SCAN+rVV10": [5.1, 6.5, 7.5, 8.2], "rev-vdW-DF2": [5.7, 7.0, 7.9, 8.5], "optB88-vdW": [5.5, 6.9, 7.8, 8.4], "HSE06-D3(BJ)": [3.4, 5.1, 6.3, 7.1], "ωB97M-V": [2.6, 4.5, 5.8, 6.7], "spread": [3.1, 2.5, 2.1, 1.8]}, "desorption_of_its_by_product": {"log10_prefactor_per_second_at_250_C": 15.2, "arrhenius_activation_energy_eV_at_250_C": {"r²SCAN+rVV10": 0.46, "rev-vdW-DF2": 0.4, "optB88-vdW": 0.47, "HSE06-D3(BJ)": 0.45, "ωB97M-V": 0.43}, "log10_rate_constant_per_second": {"r²SCAN+rVV10": [9.6, 10.7, 11.4, 11.9], "rev-vdW-DF2": [10.4, 11.3, 11.9, 12.3], "optB88-vdW": [9.5, 10.6, 11.3, 11.8], "HSE06-D3(BJ)": [9.8, 10.9, 11.5, 12.0], "ωB97M-V": [10.0, 11.0, 11.7, 12.1], "spread": [0.9, 0.7, 0.6, 0.5]}}, "log10_chance_that_a_colliding_molecule_reacts_before_it_leaves": {"r²SCAN+rVV10": [-12.4, -11.2, -10.3, -9.7], "rev-vdW-DF2": [-15.5, -13.7, -12.4, -11.5], "optB88-vdW": [-11.6, -10.5, -9.8, -9.2], "HSE06-D3(BJ)": [-12.4, -11.2, -10.4, -9.7], "ωB97M-V": [-12.4, -11.2, -10.3, -9.7], "spread": [3.9, 3.2, 2.6, 2.3]}, "log10_rate_per_site_per_second_if_it_were_the_only_reaction": {"r²SCAN+rVV10": [-8.2, -7.0, -6.2, -5.6], "rev-vdW-DF2": [-11.3, -9.5, -8.3, -7.4], "optB88-vdW": [-7.4, -6.4, -5.6, -5.1], "HSE06-D3(BJ)": [-8.3, -7.1, -6.3, -5.6], "ωB97M-V": [-8.2, -7.1, -6.2, -5.6], "spread": [3.9, 3.1, 2.7, 2.3]}}, {"equation": "Ru(dmbd)(CO)₃ → RuC₉H₁₀O₃*, with new covalent bonds", "note": "By r²SCAN+rVV10 at 150 °C its product mostly falls back, so its rate rests on the assumed further step, and would be higher if that is quicker.", "vibrations": "calculated and estimated", "over_its_transition_state_from_the_bound_molecule": {"log10_prefactor_per_second_at_250_C": 10.7, "arrhenius_activation_energy_eV_at_250_C": {"r²SCAN+rVV10": 0.85, "rev-vdW-DF2": 0.94, "optB88-vdW": 0.95, "HSE06-D3(BJ)": 1.06, "ωB97M-V": 1.09}, "log10_rate_constant_per_second": {"r²SCAN+rVV10": [0.7, 2.6, 3.9, 4.8], "rev-vdW-DF2": [-0.4, 1.7, 3.2, 4.2], "optB88-vdW": [-0.6, 1.5, 3.0, 4.1], "HSE06-D3(BJ)": [-1.9, 0.5, 2.2, 3.4], "ωB97M-V": [-2.2, 0.3, 1.9, 3.2], "spread": [2.9, 2.3, 2.0, 1.6]}}, "log10_reverse_rate_constant_per_second": {"r²SCAN+rVV10": [3.6, 5.4, 6.6, 7.5], "rev-vdW-DF2": [4.8, 6.4, 7.4, 8.2], "optB88-vdW": [5.6, 7.0, 8.0, 8.7], "HSE06-D3(BJ)": [0.2, 2.7, 4.4, 5.6], "ωB97M-V": [3.0, 5.0, 6.3, 7.2], "spread": [5.4, 4.3, 3.6, 3.1]}, "log10_rate_of_first_reaching_its_product_per_site_per_second": {"r²SCAN+rVV10": [-3.1, -3.2, -3.2, -3.2], "rev-vdW-DF2": [-6.7, -6.0, -5.6, -5.2], "optB88-vdW": [-3.8, -3.7, -3.6, -3.6], "HSE06-D3(BJ)": [-3.6, -3.6, -3.5, -3.5], "ωB97M-V": [-5.1, -4.7, -4.5, -4.3], "spread": [3.6, 2.8, 2.4, 2.0]}, "log10_rate_per_site_per_second_if_it_were_the_only_reaction": {"r²SCAN+rVV10": [-6.7, -8.6, -9.8, -10.7], "rev-vdW-DF2": [-11.5, -12.4, -13.0, -13.5], "optB88-vdW": [-9.4, -10.7, -11.6, -12.3], "HSE06-D3(BJ)": [-4.0, -6.2, -7.9, -9.0], "ωB97M-V": [-8.1, -9.7, -10.8, -11.5], "spread": [7.5, 6.2, 5.1, 4.5]}}, {"equation": "O–H* + Ru(dmbd)(CO)₃ → O–Ru(CO)₃(dmbd·H)*", "note": "An approximate top stands in for its transition state, so its rate is rough. By r²SCAN+rVV10 at 150 °C its product mostly falls back, so its rate rests on the assumed further step, and would be higher if that is quicker.", "vibrations": "calculated and estimated", "over_its_transition_state_from_the_bound_molecule": {"log10_prefactor_per_second_at_250_C": 11.5, "log10_rate_constant_per_second": {"r²SCAN+rVV10": [-0.4, 1.9, 3.4, 4.6], "rev-vdW-DF2": [-0.9, 1.5, 3.1, 4.3], "optB88-vdW": [-0.5, 1.8, 3.3, 4.5], "HSE06-D3(BJ)": [-3.4, -0.5, 1.4, 2.8], "ωB97M-V": [-6.2, -2.8, -0.5, 1.2], "spread": [5.8, 4.7, 3.9, 3.4]}}, "log10_rate_per_site_per_second_if_it_were_the_only_reaction": {"r²SCAN+rVV10": [-10.7, -11.8, -12.5, -13.0], "rev-vdW-DF2": [-13.5, -14.1, -14.4, -14.7], "optB88-vdW": [-9.6, -10.9, -11.8, -12.4], "HSE06-D3(BJ)": [-10.8, -11.9, -12.6, -13.1], "ωB97M-V": [-12.4, -13.2, -13.7, -14.0], "spread": [3.9, 3.2, 2.6, 2.3]}}]}, "notes_on_the_results": {"doubts": ["Every OH bridges two Zr, whereas half of those on the like face of HfO₂ are terminal, so the two differ in their sites as well as their cation."]}, "run_times": ["placing of the adsorbate's starts, by geometry alone: 5 s on 4 vCPUs (AMD EPYC).", "relaxations with a learned potential, and not DFT, 2 runs (149 atoms): 1 to 39 s each on one shared H100.", "anneals by molecular dynamics, and relaxations with a learned potential, and not DFT, 5 runs (147 to 149 atoms): 30 to 71 s each on one shared H100.", "search for poses with the learned potential PET-MAD-S 1.6.0 and D3 (149 atoms): 2,315 s on 16 vCPUs (AMD EPYC).", "r²SCAN+rVV10 relaxation, with the learned potential PET-MAD choosing the steps, 20 runs (126 to 149 atoms): 37 to 364 s each on 16 vCPUs (AMD EPYC, Intel Xeon).", "r²SCAN+rVV10 single point, with a search for lower electronic states, 28 runs (126 to 149 atoms): 87 to 899 s each on 16 vCPUs (AMD EPYC, Intel Xeon).", "r²SCAN+rVV10 relaxation of a molecule in the DFT code, with the learned potential PET-MAD choosing the steps (23 atoms): 43 s on 16 vCPUs (AMD EPYC).", "r²SCAN+rVV10 single point of a molecule in the DFT code, with a search for lower electronic states (23 atoms): 45 s on 16 vCPUs (AMD EPYC).", "search for the step's paths with the learned potential PET-MAD and D3(BJ), 2 runs (149 atoms): 5,848 to 6,958 s each on 16 vCPUs (AMD EPYC, Intel Xeon).", "first guesses at the step's saddles with the learned potential PET-MAD and D3(BJ), 2 runs (149 atoms): 744 to 806 s each on 16 vCPUs (AMD EPYC).", "searches for saddles and their ends with a learned potential, and not DFT, 6 runs (149 atoms): 20 to 502 s each on one shared H100.", "turning groups about their bonds, with no energies, 2 runs: 2 to 3 s each on 4 vCPUs (AMD EPYC).", "checks of the proposed structures with the learned potential PET-MAD and D3(BJ), 2 runs (149 atoms): 458 to 685 s each on 8 vCPUs (AMD EPYC).", "r²SCAN+rVV10 search for saddles and their ends in the DFT code, with the learned potential PET-MAD choosing the steps, 3 runs (149 atoms): 3,842 to 9,873 s each on 16 vCPUs (AMD EPYC).", "r²SCAN+rVV10 relaxation of a molecule in the DFT code, with the learned potential PET-MAD choosing the steps, 2 runs (2 atoms): 15 to 25 s each on 8 vCPUs (AMD EPYC, Intel Xeon).", "r²SCAN+rVV10 single point of a molecule in the DFT code, with a search for lower electronic states, 2 runs (2 atoms): 21 to 51 s each on 8 vCPUs (Intel Xeon).", "rev-vdW-DF2 single point of a molecule in the DFT code, with a search for lower electronic states (23 atoms): 19 s on 16 vCPUs (AMD EPYC).", "optB88-vdW single point of a molecule in the DFT code, with a search for lower electronic states (23 atoms): 19 s on 16 vCPUs (AMD EPYC).", "HSE06-D3(BJ) single point of a molecule in the DFT code, with a search for lower electronic states (23 atoms): 10 s on one H200.", "ωB97M-V single point of a molecule in the DFT code, with a search for lower electronic states (23 atoms): 23 s on one H200.", "rev-vdW-DF2 single point of a molecule in the DFT code, with a search for lower electronic states, 2 runs (2 atoms): 17 to 25 s each on 8 vCPUs (Intel Xeon).", "optB88-vdW single point of a molecule in the DFT code, with a search for lower electronic states, 2 runs (2 atoms): 17 to 26 s each on 8 vCPUs (Intel Xeon).", "HSE06-D3(BJ) single point of a molecule in the DFT code, with a search for lower electronic states, 2 runs (2 atoms): 16 to 26 s each on 8 vCPUs (Intel Xeon).", "ωB97M-V single point of a molecule in the DFT code, with a search for lower electronic states, 2 runs (2 atoms): 41 to 71 s each on 8 vCPUs (Intel Xeon).", "rev-vdW-DF2 single point, with a search for lower electronic states, 7 runs (126 to 149 atoms): 57 to 260 s each on 16 vCPUs (AMD EPYC, Intel Xeon).", "optB88-vdW single point, with a search for lower electronic states, 7 runs (126 to 149 atoms): 43 to 207 s each on 16 vCPUs (AMD EPYC, Intel Xeon).", "HSE06-D3(BJ) single point, with a search for lower electronic states, 2 runs (126 to 149 atoms): 20 to 21 s each on one H200.", "ωB97M-V single point, with a search for lower electronic states, 2 runs (126 to 149 atoms): 48 to 56 s each on one H200.", "rev-vdW-DF2 single points on 4 structures in the DFT code, with a search for lower electronic states, 2 runs (149 atoms): 360 to 1,446 s each on 16 vCPUs (AMD EPYC, Intel Xeon).", "optB88-vdW single points on 4 structures in the DFT code, with a search for lower electronic states, 2 runs (149 atoms): 230 to 430 s each on 16 vCPUs (AMD EPYC).", "HSE06-D3(BJ) single points on 4 structures in the DFT code, with a search for lower electronic states (149 atoms): 72 s on one H200.", "ωB97M-V single points on 4 structures in the DFT code, with a search for lower electronic states (149 atoms): 209 s on one H200.", "r²SCAN+rVV10 search for saddles and their ends in the DFT code, with the learned potential PET-MAD choosing the steps, 2 runs (149 atoms): 926 to 1,032 s each on one H200.", "rev-vdW-DF2 single points on 3 structures in the DFT code, with a search for lower electronic states, 2 runs (149 atoms): 177 to 278 s each on 16 vCPUs (AMD EPYC, Intel Xeon).", "optB88-vdW single points on 3 structures in the DFT code, with a search for lower electronic states, 2 runs (149 atoms): 221 to 317 s each on 16 vCPUs (AMD EPYC).", "HSE06-D3(BJ) single points on 3 structures in the DFT code, with a search for lower electronic states (149 atoms): 63 s on one H200.", "ωB97M-V single points on 3 structures in the DFT code, with a search for lower electronic states (149 atoms): 137 s on one H200.", "HSE06-D3(BJ) single point, with a search for lower electronic states, 5 runs (147 to 149 atoms): 473 to 1,802 s each on 16 vCPUs (AMD EPYC, Intel Xeon).", "ωB97M-V single point, with a search for lower electronic states, 5 runs (147 to 149 atoms): 1,964 to 5,604 s each on 16 vCPUs (AMD EPYC, Intel Xeon).", "HSE06-D3(BJ) single points on 4 structures in the DFT code, with a search for lower electronic states (149 atoms): 2,121 s on 16 vCPUs (AMD EPYC).", "ωB97M-V single points on 4 structures in the DFT code, with a search for lower electronic states (149 atoms): 7,309 s on 16 vCPUs (AMD EPYC).", "r²SCAN+rVV10 search for saddles and their ends in the DFT code, with the learned potential PET-MAD choosing the steps (149 atoms): 2,422 s on 32 vCPUs (Intel Xeon).", "HSE06-D3(BJ) single points on 3 structures in the DFT code, with a search for lower electronic states (149 atoms): 1,333 s on 16 vCPUs (AMD EPYC).", "ωB97M-V single points on 3 structures in the DFT code, with a search for lower electronic states (149 atoms): 5,294 s on 16 vCPUs (AMD EPYC).", "r²SCAN+rVV10 force constants by finite differences in the DFT code, 18 runs (23 to 149 atoms): 219 to 3,412 s each on 16 vCPUs (AMD EPYC, Intel Xeon).", "r²SCAN+rVV10 force constants by finite differences in the DFT code (2 atoms): 183 s on 8 vCPUs (Intel Xeon)."]}